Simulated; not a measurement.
{"material": "perovskite SrTiO₃ with 1 Hf for Ti in 4 formula units, as a (001) film at +1% biaxial strain", "wanted": "its permittivity, soft modes and gap, as a capacitor's dielectric", "series": ["perovskite SrTiO₃ with 1 M for Ti in 4 formula units, as a (001) film at +1% biaxial strain: M changes", "perovskite SrTiO₃ with 1 Hf for Ti in 4 formula units, as a (001) film under biaxial strain: the strain changes"], "method": "Plane-wave PAW DFT in VASP 6.6.1 (a patched build, r10), at 0 K and without spin, in a neutral periodic cell, Sr₄Ti₃HfO₁₂. It has a cutoff of 600 eV, mostly the GW potentials, a correction for Pulay stress, and 16 k-points, moved a quarter of a step off Γ. The learned potential PET-MAD searched for distortions from 33 shaken starts, and PBEsol relaxed its lowest 3 minima and went on from the lowest. Each functional relaxed the atoms and the lattice itself, and went on downhill wherever a vibration at Γ was unstable, alone or with a strain, whose stiffness was taken from the learned potential. So only distortions with this cell's period were tried. The film is a bulk cell with no surfaces, which can stretch and shear out of its plane. Its strain is counted from the stress-free cell's lattice in the same functional, made cubic at its own volume, and is positive in tension. Force constants are by central differences: along all 57 directions in PBEsol, and along the soft and polar ones (14 in r²SCAN+rVV10 and 16 in the LDA) in the others, with PBEsol's between the rest. Optical permittivities and Born charges are by perturbation theory, which VASP doesn't have for meta-GGAs. So each permittivity that is labelled r²SCAN+rVV10 has that functional's structure and forces, but PBEsol's optical part and Born charges on that structure. For fields of 1 MV/cm, the atoms are relaxed at fixed strain under the field's forces on their zero-field Born charges, with the symmetry that the field leaves. Gaps are on a finer mesh through Γ. A hybrid's is for the r²SCAN+rVV10 structure, as PBEsol's gap there plus the hybrid's change from it on a coarse mesh. The dielectric-dependent hybrid is PBE0 with its share of exact exchange set to 1 over PBEsol's mean optical permittivity there.", "definitions": "Permittivities are relative and at fixed strain, for one domain with classical ions at 0 K, and have no part from moving walls, hopping defects or carriers. a, b and c are the conventional axes of the ideal perovskite structure, as this cell deforms them. Where it shears them, values along a, b and c are along the three perpendicular directions that lie nearest to them. A mean is a third of the trace. A numerical range is for every force constant being 0.1 eV/Å² stiffer or softer, and a permittivity is given as over a value where a direction that carries a dipole is too flat to resolve. The permittivity between two fields is the change in electric displacement over the change in field, each applied to the relaxed cell. An axis's soft mode is the lowest transverse vibration that gives at least a tenth of the ions' permittivity along it, or else the one that gives most. Where several give about a tenth, a slight change in the forces can change which that is. Even with no strain, a film's plane can split equal vibrations, and so their share. A negative frequency is an imaginary one. A polar distortion is one that allows a polarisation which the ions on their ideal sites wouldn't, and may be only a dopant's off-centring. Shifts are from the nearest ideal sites, less the anions' mean shift. Their polarisation has no part from the electrons, and includes that of the atoms that move around a dopant or vacancy, which isn't ferroelectricity. Space groups hold within 0.012 Å, and coordinations are Hoppe's effective ones. A cell's framework is the bonds of the cations on Ti's sites, up to 1.3 times each one's mean length. The cell counts as its phase while it keeps most of the ideal framework's bonds, gains few others, and keeps roughly its shape, so it may be tilted, distorted, or rebuilt around a dopant.", "known_errors": ["Against measurements, where the first method is judged by marks that were set beforehand. In these checks alone, a cell with any polar distortion counts as having a 1/ε of 0, since none of the measured crystals is ferroelectric.", "1/ε of titanates and KTaO₃ at room temperature, in r²SCAN+rVV10, PBEsol and the LDA: 5 values are off by a mean 46%, 61% and 32%, or with signs −43%, −61% and −12% (mark 20%). That misses. Scored again afterwards, with each polar cell's own permittivity: 5 values are off by a mean 36%, 42% and 32%, or with signs −33%, −41% and −12%.", "1/ε of rutile, titanates and BaZrO₃ under 50 K, in r²SCAN+rVV10, PBEsol and the LDA: 6 values are off by a mean 32%, 49% and 31%, or with signs −27%, −49% and −2.7% (mark 20%). That misses.", "1/ε between undoped oxides or their axes, in r²SCAN+rVV10, PBEsol and the LDA: 20 changes are off by 23%, 24% and 26% of their mean size (mark 50%); the sign is right in 20, 20 and 20 of 20 (mark 80%). That passes. Scored again afterwards, with each polar cell's own permittivity: 20 changes are off by 24%, 26% and 26% of their mean size; the sign is right in 20, 19 and 20 of 20.", "1/ε with doping or alloying, in rutile, perovskites and MgO, where Al in rutile has only a sign, in r²SCAN+rVV10, PBEsol and the LDA: 7 changes are off by 132%, 122% and 136% of their mean size (mark 50%); the sign is right in 8, 5 and 7 of 10 (mark 80%). That misses. Scored again afterwards, with each polar cell's own permittivity: 7 changes are off by 62%, 72% and 63% of their mean size; the sign is right in 8, 6 and 7 of 10.", "Whether a crystal, alloy or strained film is ferroelectric when cold, in r²SCAN+rVV10, PBEsol and the LDA: it's right in 17, 15 and 17 of 19 (mark 80%). That passes.", "Anatase's soft mode under strain, with no measurement on strained rutile, in r²SCAN+rVV10, PBEsol and the LDA: 3 changes are off by 113%, 121% and 62% of their mean size (mark 50%); the sign is right in 3, 3 and 3 of 3 (mark 100%). That misses.", "SrTiO₃'s permittivity between ±1 MV/cm at room temperature, from a fit that is probably extrapolated, and which of two directions in rutile a field lowers more, in r²SCAN+rVV10, PBEsol and the LDA: 1 value is off by 39%, 54% and 17%, or with signs 39%, 54% and 17% (mark 30%); the sign is right in 1, 1 and 1 of 1 (mark 100%). That misses.", "Undoped oxides' soft modes at room temperature, in r²SCAN+rVV10, PBEsol and the LDA: 11 values are off by a mean 17%, 27% and 15%, or with signs −14%, −27% and −9% (mark 15%). That misses.", "Lattice constants from rutile to RuO₂, IrO₂ and SnO₂, in r²SCAN+rVV10, PBEsol and the LDA: 6 changes are off by 10%, 17% and 16% of their mean size (mark 20%); the sign is right in 6, 6 and 6 of 6 (mark 100%). That passes.", "Undoped oxides' lattice constants at room temperature, in r²SCAN+rVV10, PBEsol and the LDA: 12 values are off by a mean 0.2%, 0.3% and 1.2%, or with signs −0.2%, −0.3% and −1.2% (mark 0.5%). That passes.", "Undoped oxides' optical permittivity, which for the first method is PBEsol's on its structure, in r²SCAN+rVV10, PBEsol and the LDA: 7 values are off by a mean 15%, 16% and 15%, or with signs 15%, 16% and 15% (mark 10%). That misses.", "Undoped oxides' gaps, mostly optical ones, in HSE06, the dielectric-dependent hybrid, r²SCAN+rVV10, PBEsol and the LDA: 18 values are off by a mean 8%, 6%, 29%, 42% and 40%, or with signs −2.6%, 3.0%, −29%, −42% and −40% (mark 10%); 11 changes are off by 38%, 20%, 38%, 48% and 43% of their mean size (mark 50%); the sign is right in 10, 11, 10, 9 and 10 of 11 (mark 80%). That passes.", "Undoped SrTiO₃ is slightly ferroelectric here in r²SCAN+rVV10 and PBEsol, but not in the LDA, so a change that undoes this can raise its permittivity. The real crystal isn't polar even when cold, because of its ions' quantum motion, which is left out here.", "A ferroelectric cell's permittivity is that of one frozen domain. So a dopant or strain that makes it more polar can lower it here, and yet raise it at room temperature, by bringing the Curie point nearer. No such permittivity has a check against measurements.", "A finer k-mesh moved a soft mode's force constant by up to 0.1 eV/Å² in rutile, anatase and SrTiO₃, which is about 3% of a permittivity of 100, and 30% of one of 1,000. Equivalent axes can differ by as much. Four cases were repeated whole on finer meshes, which moved their gaps by under 1%.", "In the first 63 repeats in Quantum ESPRESSO, with other potentials, PBEsol's 1/ε differed by a median 3%. Soft crystals differed more: KTaO₃'s permittivity was about 330 here and 2,500 there, and BaO's 109 and 75.", "A doped cell is one arrangement, and not an average over them. So the arrangement, and the cell's shape, can decide the sign of a change, and of a trend with the share.", "The learned potential slightly favours polar forms. Of the first 135 cells that were searched again from another seed, two ended lower, by 1 and 4 meV per formula unit. "], "doubts": ["Some of these results are doubtful; see the notes after them."], "static_permittivity_normal_to_the_film": {"r²SCAN+rVV10": 58.1, "PBEsol": 53.9, "LDA": 68.7}, "static_permittivity_along_a_b_c": {"r²SCAN+rVV10": [63.8, 69.1, 58.1], "PBEsol": [63.0, 66.3, 53.9], "LDA": [69.0, 76.3, 68.7]}, "mean_static_permittivity": {"r²SCAN+rVV10": 63.7, "PBEsol": 61.1, "LDA": 71.4}, "principal_static_permittivities": {"r²SCAN+rVV10": [54.1, 60.2, 76.6], "PBEsol": [53.4, 58.4, 71.4], "LDA": [64.7, 68.7, 80.7]}, "optical_permittivity_along_a_b_c": {"PBEsol on the r²SCAN+rVV10 structure": [5.44, 5.44, 5.51], "PBEsol": [5.41, 5.4, 5.46], "LDA": [5.52, 5.51, 5.59]}, "normal to the film": {"static_permittivity's_numerical_range": {"r²SCAN+rVV10": [55.9, 61.1], "PBEsol": [52.0, 56.3], "LDA": [65.7, 72.7]}, "permittivity_between_fields_of_±1_MV_per_cm": {"r²SCAN+rVV10": 168, "PBEsol": 180, "LDA": 158}, "polarisation_gained_in_each_field_uC_per_cm2": {"r²SCAN+rVV10": [25.26, 4.29], "PBEsol": [27.55, 4.16], "LDA": [22.96, 4.8]}, "energy_stored_in_each_field_J_per_cm3": {"r²SCAN+rVV10": [7.28, 2.09], "PBEsol": [10.81, 2.01], "LDA": [9.33, 2.24]}}, "soft_mode_along_a_b_c_per_cm": {"r²SCAN+rVV10": [159, 39, 202], "PBEsol": [155, 48, 118], "LDA": [140, 42, 123]}, "its_share_of_the_ions'_permittivity": {"r²SCAN+rVV10": [0.16, 0.16, 0.33], "PBEsol": [0.16, 0.15, 0.1], "LDA": [0.16, 0.17, 0.13]}, "the_cell's_lowest_and_highest_optical_vibration_per_cm": {"PBEsol": [48, 820]}, "gap_eV": {"r²SCAN+rVV10": 2.89, "PBEsol": 2.57, "LDA": 2.43, "HSE06": 4.04, "dielectric-dependent hybrid": 4.17}, "dielectric-dependent_hybrid's_share_of_exact_exchange": 0.183, "space_group": {"r²SCAN+rVV10": "P1, with a polar distortion", "PBEsol": "P1, with a polar distortion", "LDA": "P1, with a polar distortion"}, "a_b_c_A": {"r²SCAN+rVV10": [3.985, 3.985, 3.931], "PBEsol": [3.981, 3.981, 3.924], "LDA": [3.942, 3.942, 3.888]}, "angles_deg": {"r²SCAN+rVV10": [89.9, 90.1, 90.0], "PBEsol": [90.0, 90.1, 90.0], "LDA": [89.9, 90.2, 90.0]}, "volume_per_formula_unit_A3": {"r²SCAN+rVV10": 62.43, "PBEsol": 62.2, "LDA": 60.41}, "mean_polar_shift_of_Ti_along_a_b_c_A": {"r²SCAN+rVV10": [-0.081, 0.079, -0.063], "PBEsol": [-0.089, 0.088, -0.071], "LDA": [-0.076, 0.074, -0.055]}, "polarisation_of_the_ions'_shifts_by_formal_charges_uC_per_cm2": {"r²SCAN+rVV10": 16.1, "PBEsol": 18.8, "LDA": 16.1}, "mean_angle_at_the_anions_that_join_octahedra_deg": {"r²SCAN+rVV10": 166.6, "PBEsol": 165.1, "LDA": 164.9}, "as_a_film": {"normal_along_a_b_c": [0.0, 0.0, 1.0], "mean_stress_in_the_plane_GPa": {"r²SCAN+rVV10": 3.0, "PBEsol": 2.8, "LDA": 3.2}, "energy_over_the_stress-free_cell_meV_per_formula_unit": {"r²SCAN+rVV10": 18.6, "PBEsol": 16.1, "LDA": 19.9}}, "what_explains_them_in_r²SCAN+rVV10": {"by_element": {"Sr": {"mean_bond_A": 2.747, "shortest_bond_A": 2.578, "coordination": 10.6, "largest_shift_A": 0.12, "mean_PBEsol_born_charge_along_a_b_c_e": [2.54, 2.55, 2.54]}, "Hf": {"mean_bond_A": 2.06, "shortest_bond_A": 2.039, "coordination": 6.0, "largest_shift_A": 0.05, "mean_PBEsol_born_charge_along_a_b_c_e": [6.38, 6.38, 6.49]}, "Ti": {"mean_bond_A": 1.949, "shortest_bond_A": 1.875, "coordination": 5.6, "largest_shift_A": 0.16, "mean_PBEsol_born_charge_along_a_b_c_e": [6.22, 6.23, 6.47]}, "O": {"largest_shift_A": 0.3, "mean_PBEsol_born_charge_along_a_b_c_e": [-2.93, -2.94, -3.0]}}, "framework's_bonds": {"ideal": 24, "lost": 0, "new": 0}, "valence_edge": {"over_the_mean_potential_at_the_oxygen_cores_eV": 121.98, "elements'_shares": {"O": 0.97}}, "conduction_edge": {"over_the_mean_potential_at_the_oxygen_cores_eV": 124.87, "elements'_shares": {"Ti": 0.88, "O": 0.1}}}, "changes": {"from": "perovskite SrTiO₃ with 1 Hf for Ti in 4 formula units, as a (001) film at 0% biaxial strain", "1000 over the static permittivity normal to the film": {"r²SCAN+rVV10": -2.2, "PBEsol": -0.8, "LDA": -1.2, "methods_agree_on_the_sign": "yes"}, "1000 over the mean static permittivity": {"r²SCAN+rVV10": 3.9, "PBEsol": 3.0, "LDA": 5.3, "methods_agree_on_the_sign": "yes"}, "the permittivity between fields of ±1 MV/cm normal to the film": {"r²SCAN+rVV10": 110.8, "PBEsol": 125.8, "LDA": -33.0, "methods_agree_on_the_sign": "no"}, "the gap, in eV": {"r²SCAN+rVV10": 0.24, "PBEsol": 0.22, "LDA": 0.24, "HSE06": 0.25, "dielectric-dependent hybrid": 0.27, "methods_agree_on_the_sign": "yes"}}, "r²SCAN+rVV10_structure": {"cell_A": [[3.985, 3.985, 0.0], [3.985, -3.985, 0.0], [0.011, -0.009, -7.862]], "fractional_positions": {"Sr": "0.0004 0.9871 0.4962; 0.0014 0.9948 0.0095; 0.4998 0.4846 0.4963; 0.4978 0.4975 0.0097", "Hf": "0.9994 0.4987 0.7499", "Ti": "0.9995 0.4806 0.2499; 0.4992 0.9977 0.7590; 0.5011 0.9811 0.2580", "O": "0.9617 0.5095 0.4902; 0.0380 0.5132 0.0075; 0.2269 0.2163 0.7299; 0.5364 0.0114 0.4940; 0.2503 0.2594 0.2640; 0.4645 0.0012 0.9981; 0.2867 0.7302 0.7275; 0.2513 0.7604 0.2677; 0.7122 0.2769 0.7673; 0.7733 0.7907 0.7649; 0.7560 0.2540 0.2289; 0.7442 0.7547 0.2315"}}, "notes_on_the_results": {"doubts": ["The dopants have one of several orientations to the film, the same at every strain. In the stress-free cell, PBEsol's permittivity is 52.7 normal to this plane, and 52.7 to 120 over the planes that are equivalent without dopants or distortions.", "In r²SCAN+rVV10, PBEsol and the LDA a field of 1 MV/cm seems to switch the cell to another polarisation or form, which may even lie slightly lower, so the permittivity between the fields includes that jump, and may not be reversible.", "In r²SCAN+rVV10, PBEsol and the LDA the cell is polar, so its permittivity may be a frozen ferroelectric's, and far from that at room temperature."]}, "run_times": ["a search with the learned potential PET-MAD, 2 runs (20 atoms): 65 to 117 s each on 16 vCPUs (AMD EPYC, Intel Xeon).", "PBEsol relaxation in VASP, 7 runs (20 atoms): 197 to 733 s each on 16 vCPUs (AMD EPYC, Intel Xeon).", "PBEsol forces on displaced atoms in VASP, 14 runs (20 atoms): 642 to 1,576 s each on 16 vCPUs (AMD EPYC, Intel Xeon).", "r²SCAN+rVV10 relaxation in VASP, 3 runs (20 atoms): 577 to 1,263 s each on 16 vCPUs (AMD EPYC, Intel Xeon).", "PBEsol permittivity and Born charges by perturbation theory in VASP, 3 runs (20 atoms): 616 to 988 s each on 16 vCPUs (AMD EPYC).", "r²SCAN+rVV10 forces on displaced atoms in VASP, 16 runs (20 atoms): 586 to 1,258 s each on 16 vCPUs (AMD EPYC, Intel Xeon).", "r²SCAN+rVV10 relaxation under constant forces in VASP, 4 runs (20 atoms): 1,044 to 1,353 s each on 16 vCPUs (AMD EPYC, Intel Xeon).", "r²SCAN+rVV10 levels on a fine mesh in VASP (20 atoms): 216 s on 16 vCPUs (AMD EPYC).", "PBEsol relaxation under constant forces in VASP, 2 runs (20 atoms): 233 to 898 s each on 16 vCPUs (AMD EPYC).", "PBEsol levels on a fine mesh in VASP, 3 runs (20 atoms): 215 to 279 s each on 16 vCPUs (AMD EPYC).", "LDA relaxation in VASP, 2 runs (20 atoms): 239 to 380 s each on 16 vCPUs (AMD EPYC).", "LDA forces on displaced atoms in VASP, 7 runs (20 atoms): 156 to 656 s each on 16 vCPUs (AMD EPYC, Intel Xeon).", "LDA permittivity and Born charges by perturbation theory in VASP (20 atoms): 585 s on 16 vCPUs (AMD EPYC).", "LDA relaxation under constant forces in VASP, 2 runs (20 atoms): 266 to 748 s each on 16 vCPUs (AMD EPYC).", "LDA levels on a fine mesh in VASP (20 atoms): 200 s on 16 vCPUs (AMD EPYC).", "HSE06 single point in VASP, 2 runs (20 atoms): 544 to 578 s each on 32 vCPUs (AMD EPYC).", "dielectric-dependent hybrid single point in VASP (20 atoms): 514 s on 32 vCPUs (AMD EPYC)."]}